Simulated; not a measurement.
{"material": "amorphous La₀.₇Be₀.₃O₀.₈₂N₀.₃₅ on GaSb", "family": "amorphous insulators on silicon, germanium and other cubic channels", "design": {"channel": "GaSb", "host": "La", "guest": "Be", "share": 0.3, "nitrogen": 0.3}, "what": "one periodic stack of amorphous La₀.₇Be₀.₃O₀.₈₂N₀.₃₅ and GaSb(001), with two interfaces", "formula": "Be22Ga48La51N29O67Sb40", "method": "A stack is periodic, with two abrupt interfaces on GaSb(001), and has no native oxide, interlayer, hydrogen or fixed charge. Both of the channel's faces end in Ga. The insulator has just enough extra anions to take the electrons of the faces' cut bonds. The insulator was melted and quenched between the faces by the learned potential PET-MAD, with every mass set to 25 u, under restraints that keep the channel whole, its back bonds free of anions, the anions apart and the film unpolarised. Then r²SCAN relaxed it for up to about eight steps at one k-point, with the channel's inner planes held, and lined up the two sides by the potentials at their atoms. The insulator's edges are medians over 6 cells of the glass alone, which PET-MAD quenched and r²SCAN relaxed. They are from PBE0 with 1/ε∞ of exact exchange, in one snapshot of PET-MAD's zero-point and 300 K vibrations. The channel's edges are HSE06's at r²SCAN's lattice, with the valence edge raised as spin–orbit coupling raises r²SCAN's. The code is our DFT code, but for the channel's lattice and spin–orbit shift and the glass's ε∞, which are VASP's.", "check_against_measurements": {"summary": "This method failed its check, against internal photoemission from one group on 12 channels and photoemission from seven groups on silicon. Between channels, a change in the insulator's conduction edge over the channel's valence edge was 0.68 eV off (root mean square), where 0.5 was allowed and predicting no change gives 0.70. A change of insulator was 0.69 eV off for electrons, against 0.64, and 0.87 for holes, against 0.92. Without silica, both were about twice as far off as predicting no change. Against internal photoemission, the conduction edges of insulators other than silica lay 0.5 eV too low on silicon, on average, and 0.5 eV too high on germanium. Barriers for holes were 0.7 eV too high on average, and Al₂O₃'s and HfO₂'s on silicon 0.9 to 2.3 eV too high. Nine of the alloy channels weren't compared, SiGe among them. The channel's gap, which the barrier for electrons subtracts, is unchecked, as are the density, the permittivity and the bonds.", "properties": {}}, "caveats": ["The potential feels no long-range field, and it sets where the ions near the interface end up, and so the interface's dipole. Melting eight pairs again in r²SCAN moved their mean barriers by up to 0.7 eV, and the standard errors leave that out.", "A stack has a gap if r²SCAN gives it over 0.3 eV at its one k-point. The others are averaged in, and the mean is unsound if they are the majority.", "By our own rule, a cell is partly crystallised if its cations' strongest Bragg peak is over half a perfect crystal's. Glassy ones have 0.15 to 0.4 of it, and some lie between.", "The hybrid's gaps of these glasses can miss those of real films by about 2 eV either way. Silica's is 9.9 eV against a measured 8.9 (Afanas'ev and Stesmans, 2000)."], "this_stack": {"electron_barrier_ev": 1.809, "hole_barrier_ev": 1.092, "r2scan_gap_at_one_k_point_ev": 0.205}, "mean_of_all_stacks": {"electron_barrier_ev": 1.613, "hole_barrier_ev": 1.289, "percent_with_a_gap": 60.0}, "partly_crystallised": false, "strongest_bragg_peak_of_the_cations": 0.096, "mean_atom_of_the_channel_faces": {"bonds_to_insulator_anions": 1.812, "bonds_to_insulator_cations": 0.062, "bonds_along_the_face": 0.125, "share_with_under_four_bonds": 0.188}, "largest_force_left_ev_angstrom": 0.338, "quench_ps": 13.8, "structure_from_learned_potential": {"lattice_angstrom": [[12.272, 0.0, 0.0], [0.0, 12.272, 0.0], [0.0, 0.0, 35.056]], "sites_fractional": [["Ga", 0.0543, 0.0119, 0.4351], ["Ga", 0.2321, 0.2273, 0.4235], ["Ga", 0.0484, 0.5706, 0.4422], ["Ga", 0.2066, 0.7019, 0.4364], ["Ga", 0.5284, 0.0148, 0.4348], ["Ga", 0.735, 0.1999, 0.4403], ["Ga", 0.488, 0.4984, 0.4356], ["Ga", 0.7361, 0.7859, 0.455], ["Sb", 0.1126, 0.3853, 0.3928], ["Sb", 0.3861, 0.12, 0.3899], ["Sb", 0.1385, 0.866, 0.3908], ["Sb", 0.3702, 0.6252, 0.3927], ["Sb", 0.6355, 0.3715, 0.3979], ["Sb", 0.8847, 0.1129, 0.3949], ["Sb", 0.629, 0.8679, 0.3943], ["Sb", 0.8693, 0.6384, 0.4026], ["Ga", 0.9968, 0.2501, 0.3504], ["Ga", 0.2542, 0.0004, 0.3485], ["Ga", 0.9923, 0.7483, 0.3523], ["Ga", 0.2476, 0.4966, 0.3493], ["Ga", 0.5061, 0.2556, 0.3503], ["Ga", 0.7525, 0.997, 0.3508], ["Ga", 0.5006, 0.7491, 0.35], ["Ga", 0.7589, 0.5062, 0.3539], ["Sb", 0.125, 0.125, 0.3063], ["Sb", 0.375, 0.375, 0.3063], ["Sb", 0.125, 0.625, 0.3063], ["Sb", 0.375, 0.875, 0.3063], ["Sb", 0.625, 0.125, 0.3063], ["Sb", 0.875, 0.375, 0.3063], ["Sb", 0.625, 0.625, 0.3063], ["Sb", 0.875, 0.875, 0.3063], ["Ga", 0.0, 0.0, 0.2626], ["Ga", 0.25, 0.25, 0.2626], ["Ga", 0.0, 0.5, 0.2626], ["Ga", 0.25, 0.75, 0.2626], ["Ga", 0.5, 0.0, 0.2626], ["Ga", 0.75, 0.25, 0.2626], ["Ga", 0.5, 0.5, 0.2626], ["Ga", 0.75, 0.75, 0.2626], ["Sb", 0.125, 0.375, 0.2188], ["Sb", 0.375, 0.125, 0.2188], ["Sb", 0.125, 0.875, 0.2188], ["Sb", 0.375, 0.625, 0.2188], ["Sb", 0.625, 0.375, 0.2188], ["Sb", 0.875, 0.125, 0.2188], ["Sb", 0.625, 0.875, 0.2188], ["Sb", 0.875, 0.625, 0.2188], ["Ga", 0.0, 0.25, 0.175], ["Ga", 0.25, 0.0, 0.175], ["Ga", 0.0, 0.75, 0.175], ["Ga", 0.25, 0.5, 0.175], ["Ga", 0.5, 0.25, 0.175], ["Ga", 0.75, 0.0, 0.175], ["Ga", 0.5, 0.75, 0.175], ["Ga", 0.75, 0.5, 0.175], ["Sb", 0.125, 0.125, 0.1313], ["Sb", 0.375, 0.375, 0.1313], ["Sb", 0.125, 0.625, 0.1313], ["Sb", 0.375, 0.875, 0.1313], ["Sb", 0.625, 0.125, 0.1313], ["Sb", 0.875, 0.375, 0.1313], ["Sb", 0.625, 0.625, 0.1313], ["Sb", 0.875, 0.875, 0.1313], ["Ga", 0.0018, 0.0031, 0.0872], ["Ga", 0.2506, 0.2468, 0.0879], ["Ga", 0.9976, 0.5029, 0.0884], ["Ga", 0.2473, 0.7541, 0.0866], ["Ga", 0.4956, 0.0065, 0.0876], ["Ga", 0.7471, 0.2528, 0.0848], ["Ga", 0.4985, 0.5031, 0.0855], ["Ga", 0.7502, 0.7461, 0.0872], ["Sb", 0.1233, 0.3757, 0.0474], ["Sb", 0.3734, 0.1297, 0.0409], ["Sb", 0.1317, 0.8885, 0.0417], ["Sb", 0.3617, 0.622, 0.0412], ["Sb", 0.6307, 0.3915, 0.0375], ["Sb", 0.8833, 0.1309, 0.0416], ["Sb", 0.6248, 0.8786, 0.0459], ["Sb", 0.8669, 0.6125, 0.0418], ["Ga", 0.983, 0.2926, 0.9985], ["Ga", 0.2671, 0.9936, 0.9895], ["Ga", 0.9874, 0.7586, 0.0097], ["Ga", 0.2546, 0.4636, 0.997], ["Ga", 0.4749, 0.2872, 0.9977], ["Ga", 0.7816, 0.9743, 0.0031], ["Ga", 0.4677, 0.7781, 0.0059], ["Ga", 0.782, 0.4931, 0.9814], ["O", 0.2899, 0.1722, 0.7675], ["O", 0.9494, 0.9137, 0.5532], ["O", 0.8667, 0.1462, 0.9189], ["N", 0.1543, 0.6906, 0.6435], ["O", 0.874, 0.5166, 0.883], ["La", 0.2546, 0.4496, 0.6525], ["Be", 0.6709, 0.2328, 0.7981], ["La", 0.4987, 0.5582, 0.5885], ["N", 0.7442, 0.3402, 0.8088], ["La", 0.0833, 0.3274, 0.4927], ["La", 0.454, 0.7716, 0.5021], ["La", 0.3902, 0.3393, 0.5133], ["O", 0.387, 0.3114, 0.6701], ["O", 0.2383, 0.1789, 0.8599], ["N", 0.7115, 0.5561, 0.9378], ["N", 0.0563, 0.2489, 0.7858], ["N", 0.5013, 0.8865, 0.9038], ["Be", 0.8107, 0.5634, 0.7243], ["La", 0.6727, 0.4233, 0.501], ["N", 0.5251, 0.8836, 0.5536], ["Be", 0.9568, 0.3704, 0.6913], ["Be", 0.5474, 0.2512, 0.9008], ["La", 0.3802, 0.8758, 0.5996], ["Be", 0.6594, 0.0913, 0.6532], ["N", 0.6583, 0.7554, 0.5003], ["O", 0.5623, 0.4328, 0.7028], ["O", 0.4537, 0.955, 0.4765], ["O", 0.5554, 0.2484, 0.7799], ["Be", 0.2402, 0.3959, 0.5762], ["La", 0.1674, 0.289, 0.7324], ["N", 0.7009, 0.5918, 0.749], ["La", 0.6944, 0.4326, 0.867], ["O", 0.0074, 0.2886, 0.878], ["Be", 0.7215, 0.6581, 0.5238], ["N", 0.6331, 0.1037, 0.4593], ["La", 0.3997, 0.5249, 0.8573], ["La", 0.2022, 0.055, 0.5176], ["La", 0.9853, 0.0783, 0.7], ["O", 0.1476, 0.5272, 0.8793], ["N", 0.478, 0.3793, 0.8898], ["N", 0.0114, 0.0271, 0.6369], ["Be", 0.4002, 0.8579, 0.6937], ["N", 0.2027, 0.7101, 0.8038], ["O", 0.7515, 0.1736, 0.643], ["La", 0.8401, 0.025, 0.5987], ["N", 0.7164, 0.0128, 0.9565], ["N", 0.3876, 0.0586, 0.6375], ["O", 0.8229, 0.2406, 0.4825], ["O", 0.9806, 0.5777, 0.6164], ["O", 0.3262, 0.7525, 0.6984], ["La", 0.58, 0.4416, 0.7696], ["O", 0.8339, 0.7252, 0.9003], ["O", 0.2574, 0.7336, 0.4849], ["O", 0.0955, 0.1822, 0.5337], ["La", 0.244, 0.8544, 0.7566], ["O", 0.8426, 0.8104, 0.622], ["O", 0.4589, 0.616, 0.7597], ["N", 0.8771, 0.4611, 0.7112], ["La", 0.7991, 0.608, 0.6023], ["La", 0.5452, 0.084, 0.5192], ["O", 0.7114, 0.1144, 0.806], ["O", 0.6621, 0.5707, 0.5504], ["Be", 0.5135, 0.0007, 0.6518], ["La", 0.3948, 0.1261, 0.7043], ["O", 0.1368, 0.1324, 0.4486], ["N", 0.8808, 0.4013, 0.5344], ["O", 0.8505, 0.1817, 0.5555], ["La", 0.5154, 0.5322, 0.9525], ["O", 0.1191, 0.7403, 0.7181], ["O", 0.6335, 0.6596, 0.6381], ["O", 0.1303, 0.7826, 0.8738], ["La", 0.9097, 0.3719, 0.7722], ["N", 0.6296, 0.9971, 0.6206], ["O", 0.3723, 0.4196, 0.5778], ["Be", 0.6201, 0.9516, 0.5779], ["N", 0.5845, 0.2962, 0.5352], ["La", 0.1417, 0.3563, 0.836], ["Be", 0.4642, 0.7684, 0.9219], ["O", 0.2082, 0.3996, 0.5326], ["O", 0.0519, 0.3947, 0.6642], ["La", 0.6111, 0.0024, 0.8537], ["Be", 0.6492, 0.864, 0.5297], ["O", 0.168, 0.5053, 0.5937], ["O", 0.8501, 0.6874, 0.71], ["O", 0.0772, 0.2649, 0.9568], ["N", 0.8725, 0.3721, 0.9714], ["O", 0.3796, 0.8854, 0.9844], ["O", 0.219, 0.2976, 0.6061], ["La", 0.3995, 0.2366, 0.8175], ["La", 0.985, 0.778, 0.5094], ["O", 0.2461, 0.921, 0.827], ["O", 0.1638, 0.5228, 0.96], ["N", 0.4921, 0.4961, 0.4867], ["La", 0.1832, 0.1103, 0.6234], ["Be", 0.4897, 0.3971, 0.6659], ["N", 0.0364, 0.5388, 0.4939], ["O", 0.5763, 0.5504, 0.8315], ["La", 0.2646, 0.5665, 0.7664], ["Be", 0.8236, 0.0219, 0.9217], ["O", 0.9396, 0.2598, 0.7106], ["La", 0.1927, 0.6767, 0.926], ["La", 0.0119, 0.4274, 0.9234], ["La", 0.9295, 0.8729, 0.8653], ["O", 0.0473, 0.9625, 0.485], ["N", 0.2671, 0.0577, 0.9404], ["N", 0.3763, 0.3939, 0.975], ["Be", 0.814, 0.6024, 0.9082], ["N", 0.8114, 0.4176, 0.6234], ["Be", 0.858, 0.2749, 0.524], ["La", 0.1321, 0.0815, 0.805], ["La", 0.6902, 0.8369, 0.6575], ["O", 0.8544, 0.8641, 0.4703], ["O", 0.3919, 0.6632, 0.9112], ["O", 0.8482, 0.6332, 0.5252], ["N", 0.7125, 0.9748, 0.5434], ["N", 0.5227, 0.2135, 0.9514], ["Be", 0.1044, 0.6202, 0.6055], ["N", 0.5815, 0.0687, 0.6899], ["O", 0.5941, 0.8952, 0.8003], ["O", 0.3859, 0.9429, 0.7252], ["La", 0.5964, 0.7123, 0.7922], ["La", 0.7336, 0.2217, 0.9561], ["Be", 0.734, 0.703, 0.7282], ["La", 0.9527, 0.8241, 0.7477], ["O", 0.8703, 0.8511, 0.987], ["La", 0.4249, 0.2349, 0.6058], ["La", 0.8488, 0.177, 0.853], ["O", 0.0418, 0.7653, 0.9591], ["Be", 0.1989, 0.803, 0.8364], ["O", 0.5693, 0.3516, 0.6312], ["O", 0.4313, 0.5228, 0.6516], ["La", 0.5132, 0.6335, 0.6941], ["O", 0.1927, 0.4838, 0.7143], ["O", 0.8381, 0.9621, 0.7242], ["N", 0.3247, 0.4145, 0.808], ["La", 0.3328, 0.9911, 0.8824], ["La", 0.7056, 0.8129, 0.9334], ["O", 0.6767, 0.2521, 0.8919], ["La", 0.2145, 0.5978, 0.5323], ["O", 0.9228, 0.7709, 0.8075], ["La", 0.7136, 0.2921, 0.5868], ["La", 0.663, 0.9973, 0.747], ["La", 0.8584, 0.033, 0.5027], ["O", 0.3838, 0.6858, 0.56], ["La", 0.0362, 0.6313, 0.8349], ["Be", 0.2059, 0.73, 0.6828], ["O", 0.2677, 0.2936, 0.4682], ["La", 0.0215, 0.5909, 0.6842], ["O", 0.9531, 0.9575, 0.9283], ["O", 0.4829, 0.8587, 0.6603], ["O", 0.174, 0.148, 0.6899], ["O", 0.0895, 0.701, 0.5647], ["La", 0.7288, 0.3463, 0.6772], ["La", 0.3397, 0.2618, 0.9253], ["Be", 0.9611, 0.8625, 0.9547], ["O", 0.9978, 0.0529, 0.8517], ["O", 0.0583, 0.489, 0.7946], ["O", 0.211, 0.953, 0.5811], ["O", 0.4711, 0.1414, 0.8797], ["Be", 0.9193, 0.5218, 0.5176], ["O", 0.3713, 0.1543, 0.542], ["O", 0.652, 0.7964, 0.7258], ["La", 0.5135, 0.0175, 0.9591], ["N", 0.7711, 0.9641, 0.8814], ["La", 0.0486, 0.8451, 0.609], ["La", 0.0642, 0.1212, 0.9155], ["O", 0.5343, 0.7301, 0.9594], ["O", 0.0826, 0.9646, 0.7527], ["La", 0.9935, 0.3891, 0.599]]}, "structure_after_r2scan": {"lattice_angstrom": [[12.272, 0.0, 0.0], [0.0, 12.272, 0.0], [0.0, 0.0, 35.056]], "sites_fractional": [["Ga", 0.0425, 0.9996, 0.4345], ["Ga", 0.2281, 0.2207, 0.4254], ["Ga", 0.051, 0.5992, 0.4423], ["Ga", 0.2163, 0.7149, 0.4364], ["Ga", 0.521, 0.018, 0.4343], ["Ga", 0.7271, 0.206, 0.4437], ["Ga", 0.4912, 0.5027, 0.4353], ["Ga", 0.7188, 0.8287, 0.4627], ["Sb", 0.1137, 0.3846, 0.3933], ["Sb", 0.3842, 0.1234, 0.3882], ["Sb", 0.1335, 0.8629, 0.3892], ["Sb", 0.3704, 0.6255, 0.3926], ["Sb", 0.6349, 0.3724, 0.3984], ["Sb", 0.8819, 0.1178, 0.3983], ["Sb", 0.6345, 0.8672, 0.3938], ["Sb", 0.8679, 0.6376, 0.3974], ["Ga", 0.9964, 0.2491, 0.3517], ["Ga", 0.2518, 0.9993, 0.3489], ["Ga", 0.993, 0.7453, 0.3499], ["Ga", 0.2468, 0.4966, 0.3496], ["Ga", 0.5084, 0.2579, 0.3503], ["Ga", 0.7567, 0.0021, 0.3519], ["Ga", 0.4996, 0.7483, 0.3505], ["Ga", 0.7554, 0.5028, 0.3527], ["Sb", 0.125, 0.125, 0.3063], ["Sb", 0.375, 0.375, 0.3063], ["Sb", 0.125, 0.625, 0.3063], ["Sb", 0.375, 0.875, 0.3063], ["Sb", 0.625, 0.125, 0.3063], ["Sb", 0.875, 0.375, 0.3063], ["Sb", 0.625, 0.625, 0.3063], ["Sb", 0.875, 0.875, 0.3063], ["Ga", 0.0, 0.0, 0.2626], ["Ga", 0.25, 0.25, 0.2626], ["Ga", 0.0, 0.5, 0.2626], ["Ga", 0.25, 0.75, 0.2626], ["Ga", 0.5, 0.0, 0.2626], ["Ga", 0.75, 0.25, 0.2626], ["Ga", 0.5, 0.5, 0.2626], ["Ga", 0.75, 0.75, 0.2626], ["Sb", 0.125, 0.375, 0.2188], ["Sb", 0.375, 0.125, 0.2188], ["Sb", 0.125, 0.875, 0.2188], ["Sb", 0.375, 0.625, 0.2188], ["Sb", 0.625, 0.375, 0.2188], ["Sb", 0.875, 0.125, 0.2188], ["Sb", 0.625, 0.875, 0.2188], ["Sb", 0.875, 0.625, 0.2188], ["Ga", 0.0, 0.25, 0.175], ["Ga", 0.25, 0.0, 0.175], ["Ga", 0.0, 0.75, 0.175], ["Ga", 0.25, 0.5, 0.175], ["Ga", 0.5, 0.25, 0.175], ["Ga", 0.75, 0.0, 0.175], ["Ga", 0.5, 0.75, 0.175], ["Ga", 0.75, 0.5, 0.175], ["Sb", 0.125, 0.125, 0.1313], ["Sb", 0.375, 0.375, 0.1313], ["Sb", 0.125, 0.625, 0.1313], ["Sb", 0.375, 0.875, 0.1313], ["Sb", 0.625, 0.125, 0.1313], ["Sb", 0.875, 0.375, 0.1313], ["Sb", 0.625, 0.625, 0.1313], ["Sb", 0.875, 0.875, 0.1313], ["Ga", 0.0009, 0.0034, 0.0882], ["Ga", 0.2484, 0.2486, 0.0887], ["Ga", 0.9967, 0.5034, 0.0888], ["Ga", 0.2459, 0.755, 0.0877], ["Ga", 0.4952, 0.0065, 0.0877], ["Ga", 0.7467, 0.2529, 0.0855], ["Ga", 0.4971, 0.5043, 0.0861], ["Ga", 0.7511, 0.7444, 0.0877], ["Sb", 0.1186, 0.3733, 0.0486], ["Sb", 0.3688, 0.129, 0.0427], ["Sb", 0.128, 0.8864, 0.0436], ["Sb", 0.3575, 0.6206, 0.043], ["Sb", 0.6259, 0.3875, 0.0399], ["Sb", 0.8795, 0.1274, 0.0429], ["Sb", 0.6214, 0.8732, 0.0474], ["Sb", 0.8629, 0.6088, 0.0423], ["Ga", 0.976, 0.2876, 0.0012], ["Ga", 0.2597, 0.9919, 0.9925], ["Ga", 0.9807, 0.7596, 0.0123], ["Ga", 0.2493, 0.465, 0.9996], ["Ga", 0.4701, 0.2847, 0.0002], ["Ga", 0.7724, 0.9737, 0.0052], ["Ga", 0.4629, 0.7767, 0.0074], ["Ga", 0.7686, 0.4839, 0.9848], ["O", 0.2672, 0.1746, 0.7721], ["O", 0.9384, 0.9262, 0.5568], ["O", 0.852, 0.1414, 0.9173], ["N", 0.1363, 0.6775, 0.6445], ["O", 0.8587, 0.51, 0.8857], ["La", 0.2247, 0.4533, 0.6511], ["Be", 0.6536, 0.2308, 0.7996], ["La", 0.483, 0.5495, 0.5901], ["N", 0.7253, 0.3401, 0.8097], ["La", 0.0538, 0.3571, 0.4892], ["La", 0.4468, 0.7817, 0.5067], ["La", 0.3725, 0.3471, 0.5134], ["O", 0.3532, 0.3126, 0.6721], ["O", 0.2204, 0.1737, 0.8639], ["N", 0.6992, 0.5469, 0.9412], ["N", 0.0233, 0.2442, 0.7955], ["N", 0.4829, 0.8879, 0.9054], ["Be", 0.788, 0.5603, 0.726], ["La", 0.6631, 0.4301, 0.5055], ["N", 0.5129, 0.9076, 0.557], ["Be", 0.9389, 0.3692, 0.6934], ["Be", 0.5313, 0.2503, 0.9036], ["La", 0.3658, 0.8862, 0.6025], ["Be", 0.6465, 0.0975, 0.6617], ["N", 0.6498, 0.7818, 0.5063], ["O", 0.5305, 0.4325, 0.7043], ["O", 0.4485, 0.9566, 0.4755], ["O", 0.5361, 0.2427, 0.7824], ["Be", 0.2095, 0.3981, 0.5743], ["La", 0.1434, 0.289, 0.7359], ["N", 0.6809, 0.586, 0.7519], ["La", 0.6785, 0.4315, 0.8677], ["O", 0.9969, 0.2879, 0.883], ["Be", 0.7081, 0.674, 0.5245], ["N", 0.6222, 0.1081, 0.4584], ["La", 0.3811, 0.5233, 0.8594], ["La", 0.1846, 0.0887, 0.5117], ["La", 0.9584, 0.0799, 0.7039], ["O", 0.1294, 0.5267, 0.8823], ["N", 0.4605, 0.3797, 0.8933], ["N", 0.993, 0.0254, 0.6421], ["Be", 0.3796, 0.8622, 0.6949], ["N", 0.1838, 0.7072, 0.805], ["O", 0.7408, 0.1805, 0.655], ["La", 0.8246, 0.0269, 0.6045], ["N", 0.7071, 0.0138, 0.959], ["N", 0.3722, 0.0634, 0.6415], ["O", 0.7977, 0.2499, 0.4893], ["O", 0.9529, 0.5846, 0.6164], ["O", 0.3047, 0.7565, 0.6976], ["La", 0.556, 0.4396, 0.7708], ["O", 0.8286, 0.7172, 0.9062], ["O", 0.2587, 0.7369, 0.486], ["O", 0.0301, 0.1844, 0.5163], ["La", 0.221, 0.8517, 0.7567], ["O", 0.8213, 0.8214, 0.6243], ["O", 0.4344, 0.6149, 0.7607], ["N", 0.8531, 0.4574, 0.7115], ["La", 0.7737, 0.6168, 0.6027], ["La", 0.5303, 0.0936, 0.5185], ["O", 0.6977, 0.1135, 0.8083], ["O", 0.6428, 0.5895, 0.5496], ["Be", 0.4991, 0.0078, 0.656], ["La", 0.377, 0.1296, 0.7081], ["O", 0.1462, 0.1051, 0.4417], ["N", 0.8883, 0.4169, 0.5298], ["O", 0.8486, 0.2132, 0.5644], ["La", 0.5022, 0.5271, 0.9522], ["O", 0.0966, 0.7391, 0.718], ["O", 0.6155, 0.6611, 0.6423], ["O", 0.1167, 0.7811, 0.8752], ["La", 0.8906, 0.377, 0.7748], ["N", 0.6172, 0.0108, 0.6264], ["O", 0.342, 0.4273, 0.577], ["Be", 0.6049, 0.9761, 0.5827], ["N", 0.5641, 0.307, 0.5383], ["La", 0.124, 0.3521, 0.8387], ["Be", 0.4502, 0.7686, 0.9236], ["O", 0.1856, 0.4072, 0.5297], ["O", 0.0216, 0.396, 0.6624], ["La", 0.5979, 0.0027, 0.8579], ["Be", 0.6378, 0.8886, 0.5356], ["O", 0.1365, 0.5031, 0.5919], ["O", 0.8247, 0.6844, 0.7115], ["O", 0.0714, 0.2623, 0.9597], ["N", 0.8639, 0.3662, 0.9752], ["O", 0.3743, 0.8867, 0.9887], ["O", 0.1899, 0.2946, 0.6025], ["La", 0.3815, 0.2351, 0.8211], ["La", 0.9745, 0.7884, 0.5115], ["O", 0.2285, 0.9184, 0.828], ["O", 0.1567, 0.5205, 0.9628], ["N", 0.4815, 0.4967, 0.4861], ["La", 0.1625, 0.1103, 0.6293], ["Be", 0.4569, 0.3967, 0.6677], ["N", 0.0273, 0.5709, 0.4929], ["O", 0.5557, 0.5502, 0.8335], ["La", 0.2421, 0.5616, 0.7678], ["Be", 0.8108, 0.0172, 0.9233], ["O", 0.9478, 0.2669, 0.7179], ["La", 0.1795, 0.6759, 0.9275], ["La", 0.0012, 0.427, 0.9273], ["La", 0.9145, 0.8686, 0.8677], ["O", 0.046, 0.9603, 0.4858], ["N", 0.2551, 0.0533, 0.9434], ["N", 0.3702, 0.3913, 0.9788], ["Be", 0.8019, 0.5946, 0.912], ["N", 0.77, 0.4207, 0.6183], ["Be", 0.854, 0.2903, 0.528], ["La", 0.1141, 0.077, 0.8065], ["La", 0.6733, 0.8421, 0.6626], ["O", 0.8475, 0.8898, 0.4715], ["O", 0.3761, 0.665, 0.9134], ["O", 0.8325, 0.6456, 0.524], ["N", 0.6987, 0.0029, 0.5486], ["N", 0.514, 0.2122, 0.9539], ["Be", 0.079, 0.6183, 0.6054], ["N", 0.5619, 0.0677, 0.6958], ["O", 0.5738, 0.8955, 0.8046], ["O", 0.3623, 0.9437, 0.7274], ["La", 0.5694, 0.7124, 0.7935], ["La", 0.7247, 0.2207, 0.9555], ["Be", 0.7097, 0.6978, 0.731], ["La", 0.93, 0.8194, 0.7491], ["O", 0.8626, 0.8512, 0.9904], ["La", 0.3934, 0.2362, 0.6068], ["La", 0.8443, 0.1797, 0.8513], ["O", 0.0337, 0.7677, 0.9616], ["Be", 0.1824, 0.8015, 0.8374], ["O", 0.5358, 0.3474, 0.6331], ["O", 0.4056, 0.5213, 0.6523], ["La", 0.4866, 0.6357, 0.6943], ["O", 0.1684, 0.4793, 0.7149], ["O", 0.8136, 0.9555, 0.7247], ["N", 0.3097, 0.4118, 0.8106], ["La", 0.3156, 0.9882, 0.8839], ["La", 0.6969, 0.8092, 0.9365], ["O", 0.6594, 0.2523, 0.8929], ["La", 0.2059, 0.6063, 0.5353], ["O", 0.9065, 0.7681, 0.8098], ["La", 0.6801, 0.2692, 0.5913], ["La", 0.6423, 0.997, 0.7516], ["La", 0.8706, 0.057, 0.5091], ["O", 0.3763, 0.6891, 0.5628], ["La", 0.0218, 0.6288, 0.8372], ["Be", 0.185, 0.7254, 0.6833], ["O", 0.2424, 0.2667, 0.475], ["La", 0.9953, 0.5913, 0.6835], ["O", 0.938, 0.9563, 0.9308], ["O", 0.4674, 0.8636, 0.6632], ["O", 0.1542, 0.1472, 0.6952], ["O", 0.074, 0.7055, 0.5663], ["La", 0.7, 0.3643, 0.677], ["La", 0.3233, 0.2568, 0.9297], ["Be", 0.9499, 0.8618, 0.9571], ["O", 0.9835, 0.0468, 0.854], ["O", 0.046, 0.4871, 0.7963], ["O", 0.193, 0.9547, 0.5885], ["O", 0.4546, 0.1412, 0.8838], ["Be", 0.9111, 0.5418, 0.5163], ["O", 0.3534, 0.1614, 0.5416], ["O", 0.628, 0.791, 0.7296], ["La", 0.5032, 0.0158, 0.9594], ["N", 0.7526, 0.9476, 0.8859], ["La", 0.0349, 0.8471, 0.6118], ["La", 0.0508, 0.1194, 0.9176], ["O", 0.5227, 0.7299, 0.9601], ["O", 0.0568, 0.9626, 0.7543], ["La", 0.9591, 0.3881, 0.5974]]}, "definitions": "The barrier for holes is the channel's valence edge less the insulator's, and that for electrons is the insulator's conduction edge less the channel's. By our own rule, the glass's valence edge passes over one filled level for every 20 anions, which in oxides usually puts it 0.2 to 0.7 eV under the highest, and with nitrogen can put it further. Its conduction edge passes over up to as many empty levels that are spread over fewer than ten atoms.", "run_times": ["r²SCAN and HSE06 on the channel's crystal in our DFT code (8 atoms): 64 s on 16 vCPUs (AMD EPYC).", "melt, quench and vibrations of the glass with PET-MAD, 6 runs (102 atoms): 1,011 to 2,398 s each on 4 vCPUs (AMD EPYC, Intel Xeon).", "r²SCAN relaxation of the glass in our DFT code, 6 runs (102 atoms): 305 to 897 s each on 16 vCPUs (Intel Xeon).", "levels of the glass in our DFT code, once with HSE06 and twice with dielectric-dependent PBE0, 6 runs (102 atoms): 375 to 579 s each on 16 vCPUs (Intel Xeon).", "melt and quench of the insulator on the channel with PET-MAD, 10 runs (257 atoms): 570 to 1,571 s each on 16 vCPUs (AMD EPYC).", "r²SCAN relaxation of the stack in our DFT code, 10 runs (257 atoms): 537 to 1,566 s each on 16 vCPUs (AMD EPYC, Intel Xeon)."]}